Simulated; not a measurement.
{"material": "amorphous SiO₂/largely crystalline HfO₂ with an oxide layer of 75% Nb and 25% Ac", "family": "dipole layers between amorphous silica and largely crystalline hafnia", "design": {"dopant": "Ac", "codopant": "Nb", "share": 75}, "added_cations_1e14_per_cm2": {"Ac": 1.81, "Nb": 5.44}, "method": "Learned potentials made this structure. NEP89 quenched the two films, and PET-MAD relaxed them, and then, with every mass set to 25 u, melted the middle of the stack at 5000 K, held it at 3200 K for 4.5 ps, cooled it to 1400 K in 9 ps and then to 100 K, and relaxed it. r²SCAN at 500 eV (PAW, Γ point, dipole correction) then relaxed it for up to 12 steps, towards 0.12 eV/Å. Atoms tagged 0 stayed where the potentials put them, and those tagged 2 moved as one body. The undoped stacks' and crystalline oxides' values were calculated beforehand in the DFT code, with the same PAW files. A threshold shift is the vacuum step of a blank, which is the same stack with a layer of HfO₂, less this stack's.", "check_against_measurements": "This method missed its check: for six elements, differences between mean shifts were 0.32 V off, where 0.25 was allowed and predicting no change gives 0.44. That supports a large change's direction, and not its size. The other quantities are unchecked. No measured shift was compared for Ac. No measured shift was compared for Nb.", "limits": "There is no silicon channel, gate metal or fixed charge, and the layer was put at the interface by hand. The potentials have no explicit long-range electrostatics. PET-MAD's energies favour large dipoles more than r²SCAN's do, so it probably exaggerates differences between layers. The slab's free faces can set its gap. The melt's height is fixed by an assumed volume for each oxide, which the added thickness mostly repeats.", "note": "This is one small glass. Its step scatters from glass to glass by 0.6 to 1.2 V, depending on the layer, so only the mean of many is a prediction. A state's shares are as the DFT code divides it among the atoms, and another division would give other shares.", "zero_of_the_shifts": "The blank only adds HfO₂ to HfO₂, which should shift nothing, yet its vacuum step lies 0.26 ± 0.05 V from that of the stack with no layer, for an unknown cause. So the zero of these shifts is unsure by about that much, and those from the blank were mostly more negative than the measured ones. This layer's mean shift is negative from the blank and positive from the stack with no layer, so the calculation doesn't show which way it moves a threshold.", "threshold_shift_of_all_cells_V": {"mean": -0.181, "standard_error": 0.074, "cells": 128, "mean_from_the_stack_with_no_layer": 0.084}, "r2SCAN": {"vacuum_step_hafnia_less_silica_eV": -1.376, "slab_gap_eV": 3.377, "highest_filled_state_shares": {"Si": 0.03, "O": 0.96, "Hf": 0.01, "Nb": 0.0, "Ac": 0.01}, "lowest_empty_state_shares": {"Si": 0.01, "O": 0.32, "Hf": 0.03, "Nb": 0.64, "Ac": 0.0}, "threshold_shift_V": 0.755, "largest_force_left_eV_per_angstrom": 0.077, "dopants": {"Ac": {"effective_coordination_number": 6.36, "oxygen_bond_angstrom": 2.562, "share_of_its_oxygens_on_Si": 0.38, "share_of_its_oxygens_on_Hf": 0.5}, "Nb": {"effective_coordination_number": 4.96, "oxygen_bond_angstrom": 1.94, "share_of_its_oxygens_on_Si": 0.23, "share_of_its_oxygens_on_Hf": 0.58}}, "Si_O_Si_bridges": 41, "oxygens_on_one_Si": 15, "O_O_bonds": 0}, "structure_from_the_learned_potentials": {"cell_angstrom": [10.5, 10.5, 30.0], "elements": "Si O O Si Si O O O O Si O O O Si O Si O Si O O O O Si O Si Si Si Si O O Si O O O Si Si Si Si O O O O Si O O O Si O O O O O O O O Si O O O O O O O O O Si O Si O Si O Si O O O Hf O O Hf O Hf Hf Hf O O Hf Hf O Hf O O O Hf O Hf O O O O O Hf Hf O O Hf O Hf O O O O O O Hf Hf O O Hf O O O O O Hf O Hf O O O Hf O Hf O O O Hf Hf O O Hf O O O O Nb Ac Nb O O O O Nb Nb O Nb O O O O O O O O O O Nb O O Ac O", "tags": "01111010111010101101110001110011001101001000010100111111110111100010000121221121212121122221121111212221221111211112212212112222221221121211212111111111111111111111111111", "positions_angstrom": [[6.169, 8.598, 8.503], [3.16, 8.525, 13.025], [9.649, 3.112, 9.833], [8.891, 10.441, 11.356], [8.513, 5.638, 16.219], [3.147, 6.063, 6.744], [1.829, 6.412, 13.999], [7.966, 6.501, 6.0], [5.593, 8.303, 10.03], [7.257, 5.823, 11.428], [1.7, 7.245, 11.436], [3.481, 0.656, 8.164], [4.821, 6.504, 15.843], [1.668, 5.991, 7.434], [6.641, 7.12, 12.317], [1.436, 3.488, 6.135], [7.878, 7.18, 16.346], [2.277, 9.982, 20.095], [7.749, 8.847, 8.694], [10.042, 6.102, 15.636], [5.144, 1.275, 10.169], [5.443, 4.398, 13.71], [9.06, 3.06, 6.48], [9.16, 4.525, 7.125], [2.323, 1.757, 8.351], [9.898, 4.155, 11.095], [4.787, 4.618, 12.27], [0.814, 6.848, 10.169], [2.502, 4.258, 5.122], [5.231, 5.897, 5.344], [8.691, 7.736, 9.43], [0.329, 3.477, 12.195], [0.892, 1.212, 8.873], [1.892, 6.64, 8.914], [6.32, 8.532, 11.499], [9.935, 0.016, 13.454], [6.396, 6.218, 6.488], [3.87, 9.982, 12.799], [6.425, 4.864, 7.425], [9.197, 1.808, 7.514], [2.48, 1.718, 16.336], [5.918, 7.503, 7.343], [6.14, 3.351, 6.848], [2.119, 2.193, 6.799], [5.834, 2.175, 7.918], [2.881, 2.562, 9.688], [3.899, 4.96, 5.771], [5.375, 9.563, 12.338], [10.445, 3.09, 5.54], [4.702, 3.563, 6.099], [7.425, 10.286, 16.032], [3.209, 0.636, 11.721], [8.49, 4.805, 11.757], [0.125, 5.425, 10.4], [5.941, 4.892, 11.174], [3.828, 1.907, 10.857], [3.714, 5.838, 12.319], [9.035, 0.632, 9.912], [7.493, 2.953, 5.966], [1.661, 4.653, 17.537], [7.714, 6.69, 10.17], [10.152, 8.032, 10.106], [10.351, 9.939, 11.964], [9.209, 6.753, 8.332], [0.376, 6.528, 6.513], [5.028, 0.92, 8.582], [7.772, 9.258, 11.262], [9.854, 1.72, 8.996], [5.696, 10.062, 8.082], [9.309, 6.097, 6.883], [1.32, 4.409, 7.495], [2.633, 7.005, 12.703], [7.34, 10.126, 23.061], [7.464, 8.651, 19.259], [2.086, 2.391, 24.826], [5.59, 3.762, 23.351], [7.125, 5.851, 19.242], [10.423, 7.909, 19.116], [3.842, 6.346, 24.454], [2.073, 0.879, 21.133], [2.09, 3.761, 23.353], [5.8, 10.005, 19.25], [9.089, 9.012, 23.354], [5.751, 0.938, 20.797], [5.592, 5.2, 24.877], [7.498, 1.959, 20.719], [0.183, 7.021, 20.867], [7.338, 7.6, 22.869], [0.342, 6.347, 24.454], [0.337, 7.599, 22.869], [9.09, 7.642, 24.827], [5.48, 8.725, 21.043], [0.863, 2.688, 17.051], [5.591, 10.451, 24.876], [1.25, 8.702, 17.708], [5.388, 6.179, 20.934], [2.119, 7.15, 16.68], [9.153, 3.379, 21.108], [2.087, 7.641, 24.829], [0.678, 3.792, 15.334], [2.089, 9.011, 23.355], [7.341, 6.347, 24.453], [3.834, 7.599, 22.87], [7.589, 0.602, 19.028], [0.34, 1.098, 24.451], [0.34, 10.125, 23.063], [0.441, 2.032, 20.825], [0.287, 5.275, 19.696], [3.711, 3.273, 19.344], [7.386, 4.702, 15.544], [0.336, 2.349, 22.867], [2.106, 8.838, 21.298], [3.685, 5.794, 19.122], [8.797, 4.744, 19.51], [7.132, 7.296, 20.734], [9.09, 10.45, 24.877], [3.833, 2.349, 22.868], [5.442, 4.631, 19.462], [0.341, 4.876, 23.064], [2.09, 10.45, 24.878], [2.035, 3.514, 21.232], [5.587, 2.392, 24.822], [8.863, 6.153, 21.037], [3.743, 7.354, 20.636], [2.092, 5.199, 24.878], [3.84, 1.098, 24.452], [9.087, 2.392, 24.823], [3.84, 4.876, 23.063], [5.587, 7.642, 24.825], [9.09, 3.763, 23.351], [5.458, 4.216, 17.407], [7.34, 1.099, 24.45], [3.839, 10.125, 23.064], [9.307, 0.843, 20.769], [5.578, 3.444, 21.177], [5.589, 9.013, 23.352], [3.935, 1.934, 20.814], [7.335, 2.351, 22.866], [7.301, 3.27, 19.215], [9.208, 9.719, 19.472], [9.091, 5.201, 24.877], [9.178, 8.707, 21.226], [7.341, 4.878, 23.061], [9.799, 9.395, 17.25], [4.124, 0.778, 16.041], [7.38, 2.226, 16.839], [5.051, 4.633, 15.609], [3.689, 0.414, 14.109], [9.653, 1.854, 17.054], [0.482, 0.877, 14.24], [9.015, 4.792, 17.526], [1.392, 5.567, 15.671], [8.536, 8.93, 15.941], [8.584, 0.762, 12.783], [4.147, 8.122, 16.665], [2.767, 9.64, 16.732], [5.077, 2.313, 15.54], [3.738, 0.129, 19.678], [3.199, 4.479, 15.299], [5.051, 8.294, 18.25], [5.239, 0.65, 17.591], [0.91, 10.325, 19.186], [2.112, 6.176, 20.968], [9.468, 9.196, 14.347], [2.643, 8.466, 19.126], [2.129, 4.638, 19.515], [4.983, 9.325, 15.634], [4.034, 3.167, 11.891], [1.921, 2.573, 13.62], [0.922, 2.839, 19.082]]}, "structure_after_r2SCAN": {"cell_angstrom": [10.5, 10.5, 30.0], "elements": "Si O O Si Si O O O O Si O O O Si O Si O Si O O O O Si O Si Si Si Si O O Si O O O Si Si Si Si O O O O Si O O O Si O O O O O O O O Si O O O O O O O O O Si O Si O Si O Si O O O Hf O O Hf O Hf Hf Hf O O Hf Hf O Hf O O O Hf O Hf O O O O O Hf Hf O O Hf O Hf O O O O O O Hf Hf O O Hf O O O O O Hf O Hf O O O Hf O Hf O O O Hf Hf O O Hf O O O O Nb Ac Nb O O O O Nb Nb O Nb O O O O O O O O O O Nb O O Ac O", "tags": "01111010111010101101110001110011001101001000010100111111110111100010000121221121212121122221121111212221221111211112212212112222221221121211212111111111111111111111111111", "positions_angstrom": [[6.169, 8.598, 8.503], [3.136, 8.597, 13.012], [9.643, 3.121, 9.812], [8.88, 10.454, 11.346], [8.46, 5.769, 16.266], [3.147, 6.063, 6.744], [1.795, 6.518, 14.02], [7.966, 6.501, 6.0], [5.588, 8.318, 10.032], [7.244, 5.844, 11.427], [1.674, 7.28, 11.436], [3.481, 0.656, 8.164], [4.762, 6.642, 15.911], [1.668, 5.991, 7.434], [6.643, 7.148, 12.316], [1.436, 3.488, 6.135], [7.836, 7.301, 16.439], [2.181, 10.109, 20.143], [7.749, 8.847, 8.694], [9.984, 6.204, 15.672], [5.139, 1.301, 10.166], [5.385, 4.51, 13.741], [9.06, 3.06, 6.48], [9.16, 4.525, 7.125], [2.323, 1.757, 8.351], [9.876, 4.166, 11.078], [4.754, 4.686, 12.283], [0.805, 6.862, 10.164], [2.502, 4.258, 5.122], [5.231, 5.897, 5.344], [8.69, 7.74, 9.428], [0.309, 3.489, 12.175], [0.892, 1.212, 8.873], [1.892, 6.64, 8.914], [6.31, 8.559, 11.502], [9.87, 0.086, 13.454], [6.396, 6.218, 6.488], [3.87, 10.043, 12.811], [6.425, 4.864, 7.425], [9.197, 1.808, 7.514], [2.436, 1.84, 16.359], [5.918, 7.503, 7.343], [6.14, 3.351, 6.848], [2.119, 2.193, 6.799], [5.834, 2.175, 7.918], [2.89, 2.585, 9.668], [3.899, 4.96, 5.771], [5.37, 9.594, 12.348], [10.445, 3.09, 5.54], [4.702, 3.563, 6.099], [7.352, 10.408, 16.136], [3.218, 0.693, 11.732], [8.464, 4.807, 11.736], [0.105, 5.447, 10.4], [5.907, 4.942, 11.183], [3.834, 1.957, 10.857], [3.68, 5.909, 12.321], [9.042, 0.624, 9.898], [7.493, 2.953, 5.966], [1.584, 4.808, 17.586], [7.704, 6.701, 10.163], [10.148, 8.054, 10.09], [10.315, 9.946, 11.996], [9.209, 6.753, 8.332], [0.376, 6.528, 6.513], [5.028, 0.92, 8.582], [7.761, 9.274, 11.258], [9.854, 1.72, 8.996], [5.696, 10.062, 8.082], [9.309, 6.097, 6.883], [1.32, 4.409, 7.495], [2.601, 7.078, 12.711], [7.244, 10.239, 23.105], [7.383, 8.797, 19.315], [1.991, 2.504, 24.87], [5.495, 3.875, 23.395], [7.042, 5.992, 19.283], [10.35, 8.054, 19.161], [3.746, 6.459, 24.498], [1.978, 1.001, 21.192], [1.994, 3.874, 23.398], [5.716, 10.151, 19.305], [8.994, 9.125, 23.398], [5.662, 1.077, 20.849], [5.497, 5.313, 24.921], [7.416, 2.083, 20.766], [0.107, 7.162, 20.902], [7.243, 7.713, 22.914], [0.246, 6.46, 24.498], [0.242, 7.712, 22.913], [8.994, 7.755, 24.871], [5.393, 8.854, 21.109], [0.827, 2.817, 17.097], [5.496, 10.564, 24.921], [1.165, 8.844, 17.722], [5.3, 6.309, 20.964], [2.034, 7.291, 16.714], [9.066, 3.511, 21.158], [1.991, 7.754, 24.873], [0.656, 3.906, 15.371], [1.994, 9.124, 23.399], [7.246, 6.46, 24.497], [3.739, 7.712, 22.914], [7.503, 0.751, 19.087], [0.244, 1.211, 24.496], [0.244, 10.238, 23.107], [0.359, 2.161, 20.863], [0.199, 5.406, 19.753], [3.631, 3.405, 19.386], [7.322, 4.846, 15.585], [0.24, 2.462, 22.911], [2.002, 8.958, 21.342], [3.604, 5.928, 19.152], [8.708, 4.884, 19.562], [7.047, 7.429, 20.768], [8.994, 10.563, 24.921], [3.738, 2.462, 22.912], [5.361, 4.758, 19.5], [0.246, 4.989, 23.108], [1.995, 10.562, 24.922], [1.958, 3.639, 21.282], [5.492, 2.505, 24.867], [8.778, 6.298, 21.076], [3.669, 7.496, 20.653], [1.997, 5.312, 24.923], [3.745, 1.211, 24.496], [8.992, 2.505, 24.867], [3.745, 4.988, 23.108], [5.492, 7.755, 24.869], [8.995, 3.876, 23.395], [5.396, 4.342, 17.443], [7.245, 1.212, 24.494], [3.744, 10.238, 23.108], [9.231, 0.978, 20.815], [5.471, 3.573, 21.23], [5.494, 9.126, 23.397], [3.837, 2.068, 20.86], [7.24, 2.464, 22.911], [7.204, 3.416, 19.286], [9.13, 9.864, 19.509], [8.996, 5.314, 24.921], [9.103, 8.845, 21.267], [7.245, 4.991, 23.105], [9.734, 9.536, 17.288], [4.079, 0.897, 16.073], [7.315, 2.383, 16.921], [5.009, 4.785, 15.642], [3.685, 0.466, 14.131], [9.63, 1.988, 17.161], [0.405, 0.958, 14.244], [8.928, 4.91, 17.58], [1.351, 5.68, 15.702], [8.459, 9.059, 15.994], [8.549, 0.827, 12.723], [4.075, 8.248, 16.75], [2.711, 9.768, 16.783], [5.026, 2.419, 15.561], [3.652, 0.249, 19.753], [3.16, 4.624, 15.357], [4.947, 8.409, 18.368], [5.149, 0.776, 17.655], [0.826, 10.477, 19.231], [2.041, 6.304, 20.999], [9.352, 9.309, 14.378], [2.535, 8.605, 19.166], [2.048, 4.78, 19.558], [4.944, 9.423, 15.726], [4.021, 3.228, 11.885], [1.908, 2.635, 13.644], [0.894, 2.977, 19.136]]}, "run_times": ["melt and quench of 2 cells with the learned potential PET-MAD, 64 runs (170 atoms): 3,037 to 6,193 s each on 4 vCPUs (AMD EPYC, Intel Xeon).", "r²SCAN relaxation, 128 runs (170 atoms): 350 to 2,711 s each on 16 vCPUs (AMD EPYC, Intel Xeon).", "HSE06 single point, 4 runs (170 atoms): 1,071 to 3,193 s each on 16 vCPUs (AMD EPYC, Intel Xeon)."]}